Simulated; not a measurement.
{"formula": "CsRbK4Bi2", "space_group": "P-6m2", "property": "electric field gradients and quadrupole couplings", "method": {"name": "r²SCAN+rVV10", "program": "dft", "known_error": "In our tests on 74 crystals, 83 quadrupole couplings of various elements lay typically 10% from the measured ones, and within 25% four times in five, though small ones can be far off."}, "notes": ["The gradients are for atoms at rest. Vzz is the tensor's principal value of largest size. A coupling is the size of eQVzz/h, for the isotope's tabulated quadrupole moment Q (Stone, IAEA, INDC(NDS)-0833, 2021, and for Bi arXiv:2503.19488). A site's number counts its element's sites in the structure's order. The gradients are calculated with harder PAW data than usual, which can change the gradients at elements other than Bi by about a tenth.", "Spin–orbit coupling is left out, which can move the gradients at and beside Bi. In our tests it moved some heavy elements' by next to nothing, and Bi's in Bi₂Se₃ by over half.", "The remaining notes are on the crystal's structure and ground state.", "Without spin–orbit coupling, the gap in r²SCAN+rVV10 of a compound of Pb, Bi or Po can be far wider than the real one, as it is in PbTe and Bi₂Te₃."], "structure": {"cell": {"a": 6.434, "c": 10.744}, "sites": [["Cs", "1a", 0, 0, 0], ["Rb", "1b", 0, 0, 0.5], ["K", "2h", "1/3", "2/3", 0.3306], ["K", "2i", "2/3", "1/3", 0.1684], ["Bi", "1c", "1/3", "2/3", 0], ["Bi", "1f", "2/3", "1/3", 0.5]], "relaxed_in": "r²SCAN+rVV10", "starting_structure": "a calculated one from the Open Quantum Materials Database"}, "values": {"sites": {"Cs": {"Vzz_1e21_V_per_m2": 15.1, "asymmetry": 0.0, "isotope": "133Cs", "quadrupole_coupling_size_MHz": 1.26, "highest_NQR_line_MHz": 0.269}, "Rb": {"Vzz_1e21_V_per_m2": 7.74, "asymmetry": 0.0, "isotope": "87Rb", "quadrupole_coupling_size_MHz": 25.0, "highest_NQR_line_MHz": 12.5}, "K1": {"Vzz_1e21_V_per_m2": -1.15, "asymmetry": 0.0, "isotope": "39K", "quadrupole_coupling_size_MHz": 1.68, "highest_NQR_line_MHz": 0.839}, "K2": {"Vzz_1e21_V_per_m2": -1.19, "asymmetry": 0.0, "isotope": "39K", "quadrupole_coupling_size_MHz": 1.73, "highest_NQR_line_MHz": 0.865}, "Bi1": {"Vzz_1e21_V_per_m2": 12.2, "asymmetry": 0.0, "Vzz_axis": "along c (towards a neighbouring K)", "isotope": "209Bi", "quadrupole_coupling_size_MHz": 124, "highest_NQR_line_MHz": 20.7}, "Bi2": {"Vzz_1e21_V_per_m2": 1.36, "asymmetry": 0.0, "Vzz_axis": "along c (towards a neighbouring K)", "isotope": "209Bi", "quadrupole_coupling_size_MHz": 13.9, "highest_NQR_line_MHz": 2.31}}}, "ground_state": {"method": "r²SCAN+rVV10", "program": "dft", "energy_above_hull_meV_per_atom": 71, "magnetic_order": "none"}, "notes_on_the_results": {"notes": ["By Löwdin's projections, Bi1's p orbital along the axis of Vzz holds 1.45 electrons, and the two across it 1.44 each on average; Bi2's p orbital along the axis of Vzz holds 1.54 electrons, and the two across it 1.57 each on average. These counts move charge from anions to cations, so they compare only between sites with like neighbours, and to about 0.03 electron. In our tests an imbalance of under 0.2 electron followed the gradient poorly.", "The remaining notes are on the crystal's structure and ground state.", "Spin–orbit coupling takes the ground state's density of states at the Fermi level from 0.00 to 0.27 per eV per atom."]}, "run_times": {"this_property": ["r²SCAN+rVV10 single point with electric field gradients, 2 runs (8 atoms, 800 eV cutoff): 63 s (600 k-points) and 85 s (1,352 k-points) on 16 vCPUs (Intel Xeon).", "r²SCAN+rVV10 single point (8 atoms, 320 k-points): 42 s on 4 vCPUs (Intel Xeon).", "Together these used 42 vCPU-minutes."]}}